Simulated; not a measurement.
{"formula": "HgN3", "space_group": "P2_1/c", "property": "refractive index and optical absorption", "method": {"name": "r²SCAN+rVV10 by independent particles, moved to HSE06's gap, without excitons, local fields, phonons or spin–orbit coupling", "program": "dft", "known_error": "In our tests on three crystals of molecules or rare-gas atoms the refractive index was 6 to 9% too high, partly because their relaxed cells are denser than the measured ones."}, "notes": ["Local fields, which are strong in a molecule or a molecular ion, would lower the index most along its bonds, and can halve the birefringence. If p, d or f levels of Hg form a band edge, spin–orbit coupling mixes them, which can shrink the spread between polarisations.", "The onsets rest on HSE06's gap, which is too narrow in such crystals, and leave out excitons, which lower a real edge and so take back much of that error, or reverse it. In our two tests, that gap lay 0.3 and 0.4 eV above the measured edge of absorption.", "Coordinates of k are in the reciprocal axes of the conventional cell.", "The remaining notes are on the crystal's structure and ground state.", "r²SCAN makes azides too stable beside N₂. So an azide can seem stable though the real one would release energy by giving off N₂.", "In a crystal of molecules, the gap in r²SCAN+rVV10 was typically 35 to 45% narrower than by G₀W₀ in our tests."], "caution": "Some of these results are doubtful; see the notes after them.", "values": {"refractive_index_at_long_wavelengths": 2.36, "electronic_permittivity": 5.56, "refractive_index_at_589_nm": 2.54, "refractive_index_at_589_nm_by_polarisation": {"at 7° from a": 2.07, "nearly perpendicular to the ab plane": 2.53, "along b": 2.94}, "birefringence_at_long_wavelengths": 0.739, "birefringence_at_589_nm": 0.871, "abbe_number": 9.3, "onset_of_direct_absorption_at_1_per_μm_eV": 3.22, "onset_above_band_gap_eV": 0.1, "onset_of_direct_absorption_at_10_per_μm_eV": 3.55, "direct_absorption_at_589_nm_per_μm": 0, "efficiency_of_an_ideal_solar_cell_0.5_μm_thick_by_direct_absorption_percent": 2.6}, "structure": {"cell": {"a": 3.476, "b": 12.488, "c": 6.207, "beta": 110.49}, "sites": [["Hg", "4e", 0.0927, 0.0383, 0.2027], ["N", "4e", 0.2385, 0.1008, 0.5498], ["N", "4e", 0.383, 0.189, 0.5931], ["N", "4e", 0.5267, 0.2278, 0.1451]], "relaxed_in": "r²SCAN+rVV10", "starting_structure": "a measured one from the Crystallography Open Database"}, "ground_state": {"method": "r²SCAN+rVV10", "program": "dft", "energy_above_hull_meV_per_atom": 567, "magnetic_order": "none"}, "notes_on_the_results": {"notes": ["Every transition is moved up by 0.48 eV, which makes the least direct gap 3.14 eV, as in HSE06. That is also its band gap, to within 0.02 eV.", "The transition across r²SCAN+rVV10's least direct gap, at the zone-boundary point k = (0.5, 0, 0), is allowed: its Kane energy 2|p|²/m is 1.64 eV, as a mean over polarisations.", "Some polarisation reaches 1 per μm at 3.14 eV, and at 3.47 eV all of them do, a spread of 0.32 eV. The first polarisation lies at 14° from a and the last along b, 90° apart.", "Up to 10 eV, the mean ε₂, smoothed by 0.1 eV, has a peak of 13 at 4.1 eV.", "Sunlight (AM1.5G) offers 1.3 mA/cm² above the band gap of 3.13 eV, of which a film 500 nm thick on a mirror, with no reflection at its front, absorbs 1.0. With only the radiative loss of a perfect absorber with that gap, a film's efficiency would be 2.6%.", "Spin–orbit coupling, which is left out, narrows the least direct gap by 0.12 eV, and may move the onsets by as much."]}, "run_times": {"this_property": ["HSE06 single point with band energies (16 atoms, 48 k-points, bands at 8 k-points): 29 s on 16 vCPUs (Intel Xeon).", "r²SCAN+rVV10 single point with independent-particle optics (16 atoms, 72 k-points, 123 bands, k·p interpolation between the k-points): 1.7 min on 4 vCPUs (Intel Xeon).", "r²SCAN+rVV10 single point with independent-particle optics (16 atoms, 72 k-points, 1 k-point for the optics, 27 empty bands): 49 s on 4 vCPUs (Intel Xeon).", "Together these used 18 vCPU-minutes."]}}